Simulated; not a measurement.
{"formula": "Re3B", "space_group": "Cmcm", "property": "the elastic constants, and the bulk, shear and Young's moduli", "method": {"name": "small strains, starting from the crystal as relaxed in BEEF-vdW", "program": "VASP 6.6.1", "run_in": "BEEF-vdW", "as_run": ["VASP strained the relaxed crystal, in BEEF-vdW."], "by_quantity": ["elastic constant C₁₁, elastic constant C₁₂, elastic constant C₁₃, elastic constant C₃₃, elastic constant C₄₄, elastic constant C₆₆: BEEF-vdW; from a calculation that gave no moduli"], "in_general": "The cell is strained slightly along each independent direction, its atoms are relaxed, and the elastic constants are read from the stresses, in the ground state's own method and magnetic order. The moduli are Hill's means for a dense polycrystal at 0 K. They say how a perfect crystal gives at first, and nothing of when it yields or breaks. Our DFT code, VASP or ABINIT gives the forces and stresses, and our own scripts fit the constants to them. Outside our DFT code they also relax the atoms, and they correct VASP's stress for its cutoff.", "caveats": ["This is the usual orthorhombic Re₃B. A monoclinic form has been made under high pressure, of which we have no coordinates."]}, "notes": ["VASP strained the relaxed crystal, in BEEF-vdW."], "caution": "Some of these results are doubtful; see the notes after them.", "values": {"bulk_modulus_in_GPa": null, "shear_modulus_in_GPa": null, "Young's_modulus_in_GPa": null}, "structure": {"cell": {"a": 2.91, "b": 9.395, "c": 7.337}, "sites": [["Re", "4c", 0, 0.0758, 0.25], ["Re", "8f", 0, 0.3667, 0.0651], ["B", "4c", 0, 0.7547, 0.25]], "relaxed_in": "BEEF-vdW", "starting_structure": "a measured one from the Crystallography Open Database"}, "notes_on_the_results": {"notes": ["Elastic constants in GPa (atoms relaxed under strains of about 2%, x along a and y in the plane of a and b): C₁₁ = 579, C₁₂ = 255, C₁₃ = 252, C₂₂ = 578, C₂₃ = 270, C₃₃ = 540, C₄₄ = −35.5, C₅₅ = 244, C₆₆ = 231.", "The crystal is mechanically unstable, and has no moduli: the strain ε₄ lowers its energy.", "A strain moves atoms by up to 0.10 Å, so a constant may depend on the strain's size."], "on_the_method": {"caveats": ["The crystal is mechanically unstable, and has no moduli: the strain ε₄ lowers its energy."]}}, "run_times": {"this_calculation": ["The learned potential PET-OMat, finite-difference Hessian to precondition DFT's relaxation, 7 runs (8 atoms): 9 to 14 s each on 4 vCPUs (AMD EPYC), summing to 69 s.", "VASP, BEEF-vdW relaxation in a fixed cell for the elastic constants, 7 runs (8 atoms, 4,761 k-points): from 14 min (3 steps) to 99 min (4 steps) on 16 vCPUs, summing to 7.7 h.", "VASP, BEEF-vdW single point for the elastic constants (8 atoms, 4,761 k-points): 14 min on 16 vCPUs (AMD EPYC).", "Together these used 127 vCPU-hours."]}}